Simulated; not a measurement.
{"formula": "PdIn6Ge2", "space_group": "P-62m", "property": "relaxed structure and formation energy", "method": {"name": "r²SCAN", "program": "dft", "known_error": "On alloys and other crystals with few anions or none in our tests, it missed measured formation enthalpies by 0.05 eV per atom and volumes by 1.5% on average. Its competing phases and elements may have used any of our builds. Put on one zero, their energies agreed within 0.13 meV per atom in nine of ten, but about one magnetic run in fifty ended in another state."}, "notes": ["A learned potential took the relaxation's first steps, and DFT finished it. No distortion of lower symmetry was looked for, except any that an order of spins or orbitals brings, so the crystal may be unstable against one.", "The hull is built from a list of measured and predicted phases of these elements, in the same method. Most of those were relaxed by a learned potential and then loosely by DFT, which in a few left the potential's cell as it was.", "In our tests the cohesive energies of 22 transition metals missed by 0.4 eV per atom on average, and a compound carries its elements' errors in proportion.", "The states at the Fermi level are averaged over about 0.1 eV.", "A label such as In1 counts that element's sites, in the structure's order.", "The formation energy is relative to fcc Pd (ferromagnetic in r²SCAN, unlike the real metal; the moments lower that metal by about 10 meV per Pd atom), tetragonal In and diamond Ge.", "Our list of phases has no other structure of this formula, so none was compared."], "values": {"formation_energy_eV_per_atom": -0.065, "energy_above_hull_meV_per_atom": 104, "cohesive_energy_eV_per_atom": 2.98, "band_gap_eV": 0.0, "states_at_fermi_level_per_eV_per_atom": 0.42, "unenhanced_sommerfeld_coefficient_mJ_per_K2_per_mol_of_atoms": 0.99, "density_g_per_cm3": 7.66, "volume_Å3_per_atom": 22.66, "magnetic_order": "none", "dimensions_of_bonding": 3, "is_polar": false, "nearest_neighbours_Å": {"In–Ge": 2.83, "Pd–In": 2.84}, "neighbours": {"Pd": "9 In (6 at 2.84 and 3 at 2.89 Å) [tricapped trigonal prism]", "In1": "1 Pd at 2.89 Å, 4 Ge at 3.13 Å and 6 In (4 at 3.30 and 2 at 3.41 Å)", "In2": "2 Ge at 2.83 Å, 2 Pd at 2.84 Å and 8 In (2 at 3.29, 4 at 3.30 and 2 at 3.41 Å) [distorted cuboctahedron]", "Ge": "9 In (3 at 2.83 and 6 at 3.13 Å)"}, "lowest_mixture_of_other_formulas": [{"formula": "In", "share_of_atoms": 0.407}, {"formula": "Pd3In7", "space_group": "Im-3m", "share_of_atoms": 0.37, "formation_energy_eV_per_atom": -0.458, "structure_is_from": "the Materials Project"}, {"formula": "Ge", "share_of_atoms": 0.222}], "energy_above_that_mixture_meV_per_atom": 104}, "structure": {"cell": {"a": 7.469, "c": 4.221}, "sites": [["Pd", "1a", 0, 0, 0], ["In", "3f", 0.3864, 0, 0], ["In", "3g", 0.7454, 0, 0.5], ["Ge", "2d", "1/3", "2/3", 0.5]], "relaxed_in": "r²SCAN", "before_relaxation": {"source": "a calculated one from the Open Quantum Materials Database", "space_group": "P-62m", "cell": {"a": 7.664, "c": 4.18}, "sites": [["Pd", "1a", 0, 0, 0], ["In", "3f", 0.3875, 0, 0], ["In", "3g", 0.7451, 0, 0.5], ["Ge", "2d", "1/3", "2/3", 0.5]]}}, "notes_on_the_results": {"notes": ["No lower state came from starting with parallel or opposed spins."]}, "run_times": {"relaxation_and_ground_state": ["The learned potential PET-MAD, first guess at the structure, which DFT may not use (9 atoms): 15 s on 4 vCPUs (AMD EPYC).", "r²SCAN single point, 8 runs (9 atoms): from 11 s (225 k-points, light settings) to 20 s (225 k-points, spin-polarised, light settings) on 4 vCPUs (AMD EPYC), summing to 2.1 min.", "r²SCAN single point, 3 runs (18 atoms, spin-polarised, light settings): from 11 s (5×5×5 k-mesh) to 24 s (162 k-points) on 16 vCPUs (AMD EPYC), summing to 50 s.", "r²SCAN relaxation (9 atoms, 225 k-points, 4 steps): 20 s on 4 vCPUs (AMD EPYC).", "r²SCAN single point with band energies (9 atoms, 270 k-points, bands at 120 k-points): 15 s on 16 vCPUs (AMD EPYC).", "Together these used 28 vCPU-minutes."]}}